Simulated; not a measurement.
{"formula": "RbMn2Ti2O7", "space_group": "Imm2", "property": "electric field gradients and quadrupole couplings", "method": {"name": "r²SCAN+U (U = 1.7 eV on Mn and 1.4 eV on Ti)", "program": "dft", "known_error": "In our tests on 74 crystals, none a known magnet or with a U, 83 quadrupole couplings lay typically 10% from the measured ones, but small ones can be far off, and in four salts with nearly degenerate d orbitals Fe's Mössbauer splittings were mostly 1.6 to 3 times too large."}, "notes": ["The gradients are for atoms at rest. Vzz is the tensor's principal value of largest size. A coupling is the size of eQVzz/h, for the isotope's tabulated quadrupole moment Q (Stone, IAEA, INDC(NDS)-0833, 2021). A site's number counts its element's sites in the structure's order.", "The remaining notes are on the crystal's structure and ground state.", "r²SCAN+U can choose the wrong magnetic order, or give one to a crystal that really has none."], "caution": "Some of these results are doubtful; see the notes after them.", "values": {"sites": {"Rb": {"Vzz_1e21_V_per_m2": -3.04, "asymmetry": 0.2, "isotope": "87Rb", "quadrupole_coupling_size_MHz": 9.81, "highest_NQR_line_MHz": 4.94}, "Mn": {"Vzz_1e21_V_per_m2": 5.93, "asymmetry": 0.19, "Vzz_axis": "along c", "isotope": "55Mn", "quadrupole_coupling_size_MHz": 47.3, "highest_NQR_line_MHz": 14.1}, "Ti": {"Vzz_1e21_V_per_m2": 4.12, "asymmetry": 0.79, "isotope": "49Ti", "quadrupole_coupling_size_MHz": 24.6, "highest_NQR_line_MHz": 4.92}, "O1": {"Vzz_1e21_V_per_m2": 1.67, "asymmetry": 0.06, "isotope": "17O", "quadrupole_coupling_size_MHz": 1.04, "highest_NQR_line_MHz": 0.311}, "O2": {"Vzz_1e21_V_per_m2": -3.84, "asymmetry": 0.0, "isotope": "17O", "quadrupole_coupling_size_MHz": 2.37, "highest_NQR_line_MHz": 0.712}, "O3": {"Vzz_1e21_V_per_m2": 3.92, "asymmetry": 0.83, "isotope": "17O", "quadrupole_coupling_size_MHz": 2.42, "highest_NQR_line_MHz": 0.659}, "O4": {"Vzz_1e21_V_per_m2": 2.95, "asymmetry": 0.92, "isotope": "17O", "quadrupole_coupling_size_MHz": 1.83, "highest_NQR_line_MHz": 0.49}}}, "structure": {"cell": {"a": 3.895, "b": 16.184, "c": 4.995}, "sites": [["Rb", "2a", 0, 0, 0], ["Mn", "4d", 0, 0.2526, 0.4443], ["Ti", "4d", 0, 0.3867, 0.0107], ["O", "2b", 0, 0.5, 0.9425], ["O", "4d", 0, 0.1285, 0.4383], ["O", "4d", 0, 0.2669, 0.8892], ["O", "4d", 0, 0.3733, 0.3595]], "relaxed_in": "r²SCAN+U (U = 1.7 eV on Mn and 1.4 eV on Ti)", "starting_structure": "a calculated one from the Alexandria database"}, "ground_state": {"method": "r²SCAN+U", "program": "dft", "energy_above_hull_meV_per_atom": 69, "magnetic_order": "antiferromagnetic", "kind_of_order_is_decided_in_this_method": false}, "notes_on_the_results": {"notes": ["By Löwdin's projections, Mn's d orbitals hold 5.14 electrons, and dxy + dx²−y² − (dxz + dyz)/2 − dz² is −0.14, with z along the axis of Vzz. These counts move charge from anions to cations, so they compare only between sites with like neighbours, and to about 0.03 electron. A positive imbalance makes Vzz more positive, but uneven p orbitals, which aren't counted, often outweigh it.", "At Rb, Ti, O1, O2, O3 and O4, a coarser mesh of k-points may change the gradient by up to a quarter, or by 0.04 × 10²¹ V/m² where it is small.", "The gradients are those of the magnetic state, whose order, uneven filling of the orbitals or slight distortion can give a site a gradient or an asymmetry that the structure's symmetry forbids. Where it makes a site's atoms differ, the largest is given. Vzz runs from +5.42 to +5.93 at Mn and from +3.99 to +4.12 at Ti. An NQR line leaves out the hyperfine field of that order, which would split it.", "Where the asymmetry is near 1, Vzz's sign and axis say little.", "The remaining notes are on the crystal's structure and ground state.", "In its magnetic order, a distortion shifts atoms by up to 0.02 Å, which is averaged out in the structure that is given.", "The electrons with a U may settle in several states, and this is the lowest that a search found in this cell.", "The ground state's Fermi level lies about 0.9 eV above a gap of about 0.9 eV, with 2 electrons between them for every 24 atoms, and about 0.5 eV below a gap of about 0.6 eV, with 2 holes between them for every 24 atoms.", "The crystal comes out as a metal with its U, which suits insulators: a U favours moments, and an order of charges or orbitals that would open a gap can be missed."]}, "run_times": {"this_property": ["r²SCAN+U single point with electric field gradients, 2 runs (24 atoms, spin-polarised): 2.6 min (375 k-points) and 5.0 min (756 k-points) on 16 vCPUs (Intel Xeon).", "r²SCAN+U single point (24 atoms, 400 k-points, spin-polarised): 3.8 min on 16 vCPUs (Intel Xeon).", "Together these used 3.0 vCPU-hours."]}}